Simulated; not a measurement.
{"film": "amorphous In–Ga–Zn oxide (In:Ga:Zn = 3:1:1)", "defect": "one H in an oxygen vacancy", "method": "Plane-wave PAW DFT in VASP 6.6.1, with the potentials In_d, Ga_d_GW, Zn, O and H, at 450 eV, in a periodic amorphous cell of about 72 metal atoms, made self-consistent at the one k-point (¼, ¼, ¼). Each run begins with a rough one in PBEsol, which in a charged cell gives a BRMIX warning, as it starts from neutral atoms. Every run is a single point at a structure that r²SCAN relaxed in our DFT code, in a cell that a learned potential had quenched. A defect's structure is a minimum from a search about one site. It needn't be the lowest there, nor its charge the stable one. The cell has one defect for about 100 O, and a uniform background cancels any charge. Its O are matched to the perfect film's by the least movement, which also names any vacant site, and a distance from the defect is from the nearest of that site and its H. r²SCAN and LAK are meta-GGAs, and HSE06 is a screened hybrid. A shift is a core electron's binding energy, as XPS sees it, less its element's mean in the perfect cell. An initial-state shift has no hole, and is that of the depth of r²SCAN's 1s level, for the metals too. A shift with the hole comes from the cost in total energy of taking an electron from one atom's O 1s, In 3d, Ga 2p or Zn 2p shell and out of the cell, while the valence electrons relax, without spin, and the atoms and the other core electrons are held. That cost less the 1s level's depth is set against its mean over eight O, or two atoms of that metal, drawn at random from the perfect cell, and the difference is added to the initial-state shift. A defect's cell is aligned with the perfect one on the levels of the half of the atoms that lie furthest from the defect. The atoms described are any hydroxyl's O, the nearest metal to any H on metal and, where electrons are trapped, the nearby metal or pair of metals whose spheres gain most s electrons in r²SCAN. Beside an H, those must also match the metals that hold the electrons in our DFT code. If that leaves no O or no metal, the most changed one is added, which is that within 4 Å whose 1s level the defect moves most, up or down. In, Ga and Zn count as bonded to O within 2.65, 2.35 and 2.5 Å, and to H within 2.45, 2.2 and 2.25, and H to O within 1.3.", "film's_making": "The film is modelled by 8 cubic, periodic and stoichiometric cells of 168 atoms, with no surface and no hydrogen of their own. A learned potential cooled each from a melt, at 10 K/ps from 1,900 to 700 K, at no pressure. r²SCAN relaxed the cells to zero pressure, though a cube keeps a shear stress of about 1 GPa, and aged them: it put a vacancy (neutral, and +2) or a proton at each O, or a hydride beside each metal atom, relaxed, undid that and relaxed again, and kept any form that was over 0.04 eV lower with no O–O or metal–metal bond. A wider search can still find lower ones. A sputtered or ALD film isn't made so, and its structure may differ.", "known_errors": "An initial-state shift can have the wrong sign beside a defect: in our first 450 or so defects, r²SCAN's hole added 0.4 to 1.0 eV at a hydroxyl, and took 0.3 to 1.0 eV from a metal with trapped electrons, 0.2 ± 0.1 from a hydride's metal and 0.1 ± 0.2 from an O beside a vacancy. Beside a charged defect that was alone, with no free carriers, the shifts would be roughly 0.2 eV higher for each positive charge and lower for each negative one, which can be 100% of them, and that isn't added. The few drawn atoms leave the zero of the shifts with a hole unsure by about 0.04 eV, or 8% of a shift of 0.5 eV. In five defects' cells, a cutoff of 600 eV or four k-points moved r²SCAN's shifts by at most 0.01 eV, or 2% of their mean size. Between gases, such shifts were within about 5% of those of PySCF with all electrons, though each metal had only two or three gases. No larger cell was tried, and no second code has repeated a film.", "lab_check": "Against hydroxyls' measured O 1s shifts in eight crystalline hydroxides and oxyhydroxides, r²SCAN's were 14% (0.16 eV) off on average, mostly too small, which passes our bar of 25%. LAK's and HSE06's were 12% off. In amorphous InGaZnO₄, ZnGa₂O₄ and ZnAl₂O₄, seven separations of O 1s from a metal's line, less the same in that metal's own oxide, were 92% (0.23 eV) off in r²SCAN, which misses that bar, though the sources themselves scatter by 0.1 to 0.3 eV. The shifts of metal–metal bonds in GaSe and InSe had the right sign and were 33% too small, but are too few for a test. No shift at a vacancy or a hydride was checked.", "series": "XPS shifts: single H atoms in oxygen vacancies in amorphous In–Ga–Zn oxide (In:Ga:Zn = 3:1:1)", "cell": {"name": "cell 3, site 118", "atoms_with_no_defect": "In42 Ga14 Zn14 O98", "side_Å": 13.0, "film's_density_g/cm³": 6.27}, "charge": "+1", "hydrogen_is": "H on metal", "metals_about_the_vacant_site_in_the_perfect_film": "In2Zn2", "atoms_within_4_Å_of_the_defect_or_described_below,_by_their_numbers_in_this_cell,_xyz_in_Å": "the vacant site: 0.17 -0.27 -0.07; H 167: 0.00 0.00 0.00; Zn 59: 1.52 0.07 1.06; In 22: -1.94 0.19 -0.30; Zn 65: -0.59 -1.85 1.83; O 156: -0.29 -2.82 0.08; O 87: -1.78 1.94 0.98; O 83: 0.87 2.67 -0.52; O 121: 0.98 -0.98 2.63; O 114: 2.69 -1.68 0.44; O 147: -2.25 -0.71 1.76; O 138: 1.10 1.84 2.06; Ga 42: -0.12 2.79 1.11; O 130: -2.19 -1.31 -1.67; In 41: 2.08 -2.24 -1.55; Ga 46: -1.04 -2.74 -1.59; O 129: 0.34 -2.09 -2.71; O 92: 3.28 0.98 0.60; Ga 43: 0.50 2.48 -2.34; O 149: 1.34 1.04 -3.07; O 80: -1.28 2.12 -2.53; Ga 45: 2.68 2.58 -0.07; O 101: 3.43 -0.71 -2.10", "about_this_form": ["The perfect film here is a lower form of the cell, to which the search for this defect led, though the drawn atoms are the first form's."], "atoms": [{"line": "O 1s of atom 121", "is": "the most changed O within 4 Å", "neighbours_(and_how_many_O_each_metal_has)": "Zn at 1.95 Å (4 O), Zn at 1.96 Å (4 O), Zn at 1.97 Å (4 O), In at 2.11 Å (6 O)", "from_the_defect_Å": 2.91, "in_the_perfect_film": "Zn at 1.92 Å (4 O), Zn at 1.97 Å (5 O), Zn at 1.98 Å (5 O), In at 2.13 Å (6 O)", "moved_from_there_Å": 0.1, "initial-state_shift_in_r²SCAN_eV": 0.15, "of_which_the_change_from_the_perfect_film_eV": 0.27, "shift_with_the_hole_eV": {"r²SCAN": 0.18, "LAK": 0.12, "HSE06": 0.14}}, {"line": "Zn 2p of atom 59", "is": "the nearest metal to an H on metal", "neighbours": "O at 1.97, 2.03, 2.07 and 2.19 Å; H at 1.86 Å; nearest metal Zn at 2.96 Å", "from_the_defect_Å": 1.79, "in_the_perfect_film": "O at 1.96, 1.97, 1.99, 2.01 and 2.41 Å; nearest metal Zn at 2.88 Å", "moved_from_there_Å": 0.28, "initial-state_shift_in_r²SCAN_eV": 0.33, "of_which_the_change_from_the_perfect_film_eV": 0.73, "shift_with_the_hole_eV": {"r²SCAN": 0.14, "LAK": 0.17, "HSE06": 0.14}}], "other_atoms_within_4_Å": {"columns": "the atom (and its neighbours), its distance from the defect in Å, its initial-state shift in r²SCAN, and the change in that from the perfect film, in eV", "rows": ["In 22 (4 O and 1 H, was 5 O) 1.97 0.70 0.32", "Zn 65 (4 O, was 5 O) 2.58 0.04 0.14", "O 156 (InGaZn, was In2GaZn) 2.60 0.07 -0.06", "O 87 (In3Ga) 2.81 0.71 0.02", "O 83 (Ga3) 2.85 0.72 -0.02", "O 114 (In4Zn) 2.93 -0.32 0.22", "O 147 (In2GaZn) 2.94 0.85 0.18", "O 138 (InGaZn) 2.97 -0.24 -0.04", "Ga 42 (4 O) 3.00 -0.04 -0.04", "O 130 (InGaZn) 3.04 0.24 0.11", "In 41 (5 O, was 6 O) 3.11 0.23 0.39", "Ga 46 (4 O) 3.14 0.07 -0.07", "O 129 (In2GaZn) 3.21 0.44 0.22", "O 92 (In2GaZn) 3.42 0.27 0.07", "Ga 43 (4 O) 3.44 0.04 -0.06", "O 149 (Ga2Zn) 3.48 0.29 0.13", "O 80 (InGaZn) 3.54 0.32 -0.08", "Ga 45 (4 O) 3.72 0.14 0.05", "O 101 (In2Ga) 3.87 0.05 0.25"]}, "initial-state_shifts_in_r²SCAN_of_the_cell's_97_O": {"mean_change_from_the_perfect_film_of_the_13_within_4_Å_eV": 0.1, "greatest_eV": {"here": 1.06, "at_the_same_sites_in_the_perfect_film": 0.98}, "number_over_+0.8_eV": {"here": 3, "at_the_same_sites_in_the_perfect_film": 2}}, "rough_addition_to_the_shifts_beside_the_defect_if_it_were_alone,_with_no_background_or_free_carriers,_as_a_point_charge_in_the_film's_calculated_static_permittivity_eV": 0.18, "mean_seconds_for_one_hole_on_16_vCPUs,_with_the_last_two_starting_from_r²SCAN's_orbitals": {"the start in PBEsol": 268, "r²SCAN": 454, "LAK": 604, "HSE06": 2282}, "run_times": ["r²SCAN ground state, with core levels and field gradients, in VASP, 2 runs (168 atoms): 845 to 854 s each on 16 vCPUs (AMD EPYC).", "single points with a core hole in r²SCAN, then LAK, then HSE06, in VASP, 2 runs (168 atoms): 3,230 to 3,993 s each on 16 vCPUs (AMD EPYC, Intel Xeon).", "LAK ground state, with core levels and field gradients, in VASP (168 atoms): 839 s on 16 vCPUs (AMD EPYC).", "HSE06 ground state, with core levels and field gradients, in VASP (168 atoms): 2,511 s on 16 vCPUs (Intel Xeon)."]}